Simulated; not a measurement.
{"formula": "AgMgGaF6", "space_group": "P-31c", "property": "point defect", "of": {"defect": "Mg vacancy"}, "method": {"name": "r²SCAN supercell at one k-point, searched from several starting structures in PBEsol, corrected for its size, and set against HSE06's band edges", "program": "VASP 6.6.1, with our DFT code for the band edges and the permittivity, and pydefect 0.10.1 for the correction"}, "notes": ["The remaining notes are on the crystal's structure and ground state.", "r²SCAN puts Cu's and Ag's filled d levels too high, so such a compound's gap is typically 1 to 2 eV too narrow, and can close."], "caution": "Some of these results are doubtful; see the notes after them.", "values": {"stable_charges": null, "transition_levels": null, "formation_energy_with_fermi_level_at_valence_band_top_eV": null, "formation_energy_with_fermi_level_in_mid_gap_eV": null}, "structure": {"cell": {"a": 5.202, "c": 10.284}, "sites": [["Ag", "2b", 0, 0, 0], ["Mg", "2c", "1/3", "2/3", 0.25], ["Ga", "2d", "2/3", "1/3", 0.25], ["F", "12i", 0.0132, 0.3806, 0.6482]], "relaxed_in": "r²SCAN", "starting_structure": "a calculated one from the Alexandria database"}, "ground_state": {"method": "r²SCAN", "program": "our DFT code", "energy_above_hull_meV_per_atom": 28, "magnetic_order": "none"}, "notes_on_the_results": {"notes": ["Charges from +2 to −2 were calculated, in a supercell of 72 atoms whose images lie 10.3 Å apart. There, at one mean-value k-point, away from Γ, VASP relaxed 20 defect structures with PBEsol, and then, with r²SCAN, the best at each charge that the defect held. A relaxation stops, often at its first step in the second functional, once it is predicted to gain under 4 meV more in the first or 8 meV in the second, and that gain is counted. One that runs out of steps may have up to 50 meV left. The size correction (after Kumagai and Oba) uses a static permittivity of 5.6.", "The band edges are HSE06's, by our DFT code, 4.6 eV apart. Aligned by the mean electrostatic potential, HSE06's valence-band top lies 1.13 eV below r²SCAN's, and its conduction-band bottom 0.55 eV above r²SCAN's, whose gap is 2.88 eV with the supercell's settings. Unless it is said below, a deep level stays put while those edges move, so its depth changes by that edge's shift.", "The defect's levels aren't settled, since at a charge of 0 a run didn't finish or didn't settle.", "The study goes on without counting those runs of the defect, so none of the numbers below is settled. As the Fermi level rises through the gap, the defect's charge goes from 0 to −1, then −2. (0/−1) isn't settled: at a charge of 0, a state that holds its hole may be missing. (−1/−2) lies 2.90 eV above the valence-band top and 1.66 eV below the conduction-band bottom: its hole traps itself on a single Ag (one with 4 F neighbours). That comes from the closed shell's own orbital, counted from the band edge, which avoids the self-interaction that spreads such a carrier. This level moves with that edge, so HSE06's shift is no part of its depth. It isn't known whether the defect can turn positive.", "At a charge of −2, its 6 nearest F (at first 1.99 Å away) move about 0.2 Å outwards. At a charge of −1 the defect has the trapped hole. 83% of its orbital is on one Ag, with 6% on one F nearby. The Ag's 4 bonds to F, of 2.29 to 2.50 Å, change by between −0.20 and +0.01 Å.", "Formation energy, not settled: −0.72 eV with the Fermi level in mid-gap (1.31 eV or less at the valence-band top and −4.67 eV at the conduction-band bottom), under the conditions of growth that favour the defect most, with a chemical potential, counted from the element at 0 K, of −8.54 eV for Mg, in equilibrium with solid GaF₃ from the Materials Project, solid Ag₂MgGaF₇ (structure by analogy) and solid AgF₂ from the Materials Project. Under the conditions that favour it least, it costs 1.97 eV more. Where the energy is below zero, the defect would form until it had moved the Fermi level. These energies put the crystal 28 meV per atom above its competing phases of other formulas, which is within the functional's error, so it is taken as level with them, which narrows the chemical potentials' range or fixes them.", "At a charge of −1 the defect can capture an electron from the conduction-band bottom, which frees 1.66 eV. Its luminescence isn't settled, since its levels aren't, so these numbers are only for information. The atoms then move, by 4.6 amu^½ Å in mass-weighted distance, and give 1.37 eV to phonons, so the emission peaks at 0.29 eV. Of that relaxation, 0.41 eV is the correction for the cell's size, mostly for the ions' polarisation beyond it. The motion and its forces are only those within the cell. By the forces that set off that motion, the phonons' mean energy is 53 meV, and so the Huang–Rhys factor is 26. That makes the band 0.64 eV wide at half its height in the cold, and 0.72 eV at 300 K. The two states' parabolas cross 0.02 eV up, which is the classical barrier to capture without light. Any error in HSE06's gap passes into these energies.", "At a charge of +2 and 0 at least one starting structure didn't settle, or rearranged the whole cell, and is left out. At a charge of 0 or above, the vacancy's holes can bond the anions around it in many ways. So further starting structures brought those anions together, or moved one towards the empty site. The most promising new structures, if any, were also relaxed in r²SCAN, and count where it finds them clearly lower. A still lower one isn't ruled out.", "These further numbers aren't settled. A state at a charge of 0 isn't counted, since this method can't put a further, loosely held hole on the same footing as the trapped first one. If it is counted, then by r²SCAN's own states, at +2, +1, 0, −1 and −2, without the trapped one, (0/−1) lies 0.20 eV above the valence-band top. A carrier in a wide orbital is counted from its band edge there, and moves with it from r²SCAN to HSE06. The energy of so spread a hole depends on the cell. At its one k-point, the perfect crystal's highest filled level lies 0.03 eV below the valence-band top."], "on_the_method": {"known_error": "This sort of defect wasn't checked systematically, but donors' levels deeper than 0.1 eV were 0.4 eV from measured ones on average, and anion vacancies' 0.6 eV; formation energies were 0.5 eV off for Schottky and Frenkel pairs, nearly all in halides, and a like calculation of neutral oxygen vacancies was 0.8 eV off."}}, "run_times": {"this_property": ["Our DFT code, r²SCAN single point, 2 runs (18 atoms): 8 s (48 k-points) and 14 s (196 k-points) on 4 vCPUs (AMD EPYC).", "Our DFT code, HSE06 single point with band energies (18 atoms, 48 k-points, bands at 2 k-points): 78 s on 16 vCPUs (Intel Xeon).", "Our DFT code, r²SCAN single point with band energies (18 atoms, 108 k-points, bands at 4 k-points): 12 s on 4 vCPUs (AMD EPYC).", "Our DFT code, r²SCAN DFPT Γ-point phonons, permittivity and Born charges with their ground state (18 atoms, 75 k-points, further k-points of its own for the field's response): 42 s on 16 vCPUs (AMD EPYC).", "pydefect, finite-size charge corrections, 19 runs: 1 to 3 s each on 4 vCPUs, summing to 39 s.", "Its runs, timed or not, include those on the perfect crystal, and any on an element, but not those behind its hull of competing phases."]}}